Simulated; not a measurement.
{"formula": "MnBAsO", "space_group": "Pmc2_1", "property": "phonon spectrum", "method": {"name": "harmonic phonons by finite displacements in r²SCAN", "program": "Our DFT code for the forces and phonopy 4.13 for the interpolation, with our own scripts for the force constants and sums", "known_error": "In our tests of r²SCAN, 11 of 136 crystals with a measured structure had an imaginary mode, and in 7 crystals whose lowest mode was at 20i to 73i cm⁻¹, VASP's lay within 9 cm⁻¹ of it."}, "notes": ["The force constants are from frozen waves at 8 distinct wavevectors, on a superlattice that is at least 6 Å across.", "The electrons are smeared by 0.15 eV, which weakens any anomaly that comes from the Fermi surface.", "The zone's boundary is listed only where a wave doubles the cell.", "The k-points can move a metal's low modes far: in our tests a denser mesh raised one by half in one metal, and made a large imaginary one real in another.", "The dispersion's lines are in the reciprocal axes of the conventional cell, and run from Γ up to the wave that doubles the primitive cell. A point with * is interpolated, which is least sure for the lowest branches, and can make a real mode imaginary. On a superlattice under 10 Å across, a low mode with * can be off by half or more, as one was in our test of HfVGe.", "A negative frequency is an imaginary one.", "Wavevectors q are in the reciprocal axes of the conventional cell.", "The remaining notes are on the crystal's structure and ground state.", "r²SCAN can give a metal moments that are too large, or that the real one lacks, and can choose the wrong order."], "caution": "Some of these results are doubtful; see the notes after them.", "structure": {"cell": {"a": 3.462, "b": 7.593, "c": 4.497}, "sites": [["Mn", "2a", 0, 0.1019, 0], ["B", "2b", 0.5, 0.4133, 0.4119], ["As", "2a", 0, 0.2368, 0.5023], ["O", "2b", 0.5, 0.4422, 0.1019]], "relaxed_in": "r²SCAN", "starting_structure": "a calculated one from the Open Quantum Materials Database"}, "values": {"has_imaginary_modes": true, "most_imaginary_frequency_cm-1": -53, "most_imaginary_at": "q = (0, 1/2, 0)", "highest_frequency_cm-1": 1179, "optical_frequencies_at_gamma_cm-1": [-43, 51, 97, 140, 171, 176, 194, 223, 225, 249, 275, 288, 309, 372, 429, 460, 619, 818, 1019, 1092, 1146], "frequencies_at_zone_boundary_cm-1": {"q = (0, 1/2, 0)": [-53, -22, 37, 81, 82, 100, 123, 126, 178, 202, 213, 251, 254, 271, 289, 310, 388, 415, 463, 628, 815, 1032, 1100, 1146], "q = (1/2, 0, 0)": [-33, -17, 10, 71, 118, 126, 129, 161, 176, 183, 211, 224, 262, 272, 287, 310, 418, 451, 538, 615, 796, 1027, 1079, 1145], "q = (1/2, 1/2, 0)": [-33, -25, -11, 57, 132, 134, 157, 159, 174, 181, 195, 205, 263, 264, 293, 307, 453, 472, 474, 619, 797, 1031, 1079, 1145], "q = (0, 1/2, 1/2)": [-25, -25, 71, 71, 89, 89, 170, 170, 224, 224, 229, 229, 274, 274, 315, 315, 406, 406, 486, 486, 874, 874, 1179, 1179], "q = (0, 0, 1/2)": [-14, -14, 85, 85, 104, 104, 146, 146, 224, 224, 231, 231, 279, 279, 314, 314, 406, 406, 487, 487, 873, 873, 1177, 1177], "q = (1/2, 0, 1/2)": [-12, -12, 4, 4, 134, 134, 175, 175, 197, 197, 235, 235, 266, 266, 295, 295, 454, 454, 487, 487, 876, 876, 1173, 1173], "q = (1/2, 1/2, 1/2)": [18, 18, 88, 88, 107, 107, 173, 173, 198, 198, 228, 228, 271, 271, 297, 297, 459, 459, 487, 487, 875, 875, 1174, 1174]}, "dispersion_cm-1": {"(ζ, 0, 0)": {"ζ = 0": [-43, 0, 0, 0, 51, 97, 140, 171, 176, 194, 223, 225, 249, 275, 288, 309, 372, 429, 460, 619, 818, 1019, 1092, 1146], "ζ = 1/8*": [-40, -38, 24, 32, 69, 109, 138, 167, 176, 195, 216, 228, 248, 275, 288, 308, 380, 447, 459, 618, 815, 1020, 1090, 1145], "ζ = 1/4*": [-48, -31, 16, 50, 111, 117, 137, 158, 176, 193, 208, 230, 250, 274, 287, 308, 397, 456, 487, 617, 807, 1023, 1085, 1145], "ζ = 3/8*": [-33, -26, -19, 65, 117, 128, 134, 156, 177, 188, 206, 228, 257, 273, 287, 309, 412, 453, 524, 616, 799, 1026, 1081, 1145], "ζ = 1/2": [-33, -17, 10, 71, 118, 126, 129, 161, 176, 183, 211, 224, 262, 272, 287, 310, 418, 451, 538, 615, 796, 1027, 1079, 1145]}, "(0, ζ, 0)": {"ζ = 0": [-43, 0, 0, 0, 51, 97, 140, 171, 176, 194, 223, 225, 249, 275, 288, 309, 372, 429, 460, 619, 818, 1019, 1092, 1146], "ζ = 1/8*": [-44, -9, 20, 30, 47, 102, 135, 165, 176, 196, 223, 228, 250, 275, 288, 309, 374, 428, 461, 620, 817, 1021, 1093, 1146], "ζ = 1/4*": [-48, -17, 42, 45, 53, 112, 124, 150, 177, 198, 219, 240, 250, 275, 289, 310, 379, 423, 462, 623, 816, 1026, 1095, 1146], "ζ = 3/8*": [-51, -21, 38, 67, 73, 110, 120, 134, 178, 201, 215, 250, 251, 273, 289, 310, 385, 418, 463, 626, 815, 1030, 1098, 1146], "ζ = 1/2": [-53, -22, 37, 81, 82, 100, 123, 126, 178, 202, 213, 251, 254, 271, 289, 310, 388, 415, 463, 628, 815, 1032, 1100, 1146]}, "(0, 0, ζ)": {"ζ = 0": [-43, 0, 0, 0, 51, 97, 140, 171, 176, 194, 223, 225, 249, 275, 288, 309, 372, 429, 460, 619, 818, 1019, 1092, 1146], "ζ = 1/8*": [-42, 16, 38, 52, 65, 98, 127, 174, 188, 208, 225, 226, 247, 273, 291, 306, 375, 428, 455, 608, 820, 994, 1114, 1150], "ζ = 1/4*": [-37, 24, 58, 74, 97, 108, 109, 171, 193, 226, 233, 242, 262, 268, 300, 301, 384, 423, 443, 580, 828, 952, 1146, 1161], "ζ = 3/8*": [-29, 19, 71, 93, 94, 116, 117, 168, 198, 228, 236, 245, 267, 280, 300, 323, 395, 416, 446, 538, 846, 910, 1169, 1173], "ζ = 1/2": [-14, -14, 85, 85, 104, 104, 146, 146, 224, 224, 231, 231, 279, 279, 314, 314, 406, 406, 487, 487, 873, 873, 1177, 1177]}}, "density_of_states": {"bin_width_cm-1": 100, "percent_of_modes": [12, 20, 25, 5, 11, 3, 2, 0, 5, 2, 2, 8], "percent_imaginary": 6.4}, "mean_frequency_cm-1": null, "zero_point_energy_meV_per_atom": null, "vibrational_entropy_J_per_K_mol_atoms": null, "isochoric_heat_capacity_J_per_K_mol_atoms": null}, "ground_state": {"method": "r²SCAN", "program": "our DFT code", "energy_above_hull_meV_per_atom": 428, "magnetic_order": "antiferromagnetic"}, "notes_on_the_results": {"notes": ["The imaginary modes weren't calculated again with more k-points, although too few can make one where the bands are steep.", "There are imaginary modes at 7 of the 8 wavevectors that were calculated. The lowest calculated mode is 53i cm⁻¹ at q = (0, 1/2, 0). It has 46% of its kinetic energy on Mn and 45% on As, and moves the atoms mostly along a. Mn moves furthest. So in r²SCAN the crystal would distort at 0 K, but that functional can invent such a mode in a magnetic metal. In our test it gave a stable ferromagnet (hcp Co) a mode of about 250i cm⁻¹ in two codes, where PBEsol has a real one at 266 cm⁻¹.", "The sums over the modes don't count as values, since they need every mode to be real. With every imaginary mode, which is 6.4% of all, taken as a real one of the same size, the sums over the zone give a mean frequency of 361 cm⁻¹, a zero-point energy of 67.1 meV per atom, and at 298 K an entropy of 27.3 and a heat capacity of 19.1 J/(K·mol of atoms). The lowest gap in the spectrum runs from 324 to 372 cm⁻¹.", "It's calculated as a metal, without LO–TO splitting, so if the real crystal has a gap, the top of each band of modes may be too low.", "The forces are those of its calculated antiferromagnetic order at 0 K.", "The remaining notes are on the crystal's structure and ground state.", "The crystal's relaxation moved far from the starting structure.", "The ground state's bands, in r²SCAN, touch or overlap only slightly, and that functional can close a real gap."]}, "run_times": {"this_property": ["Our DFT code, r²SCAN single point, 65 runs (spin-polarised): from 22 s (16 atoms, 384 k-points) to 7.5 min (32 atoms, 192 k-points) on 16 vCPUs, summing to 3.3 h.", "phonopy, phonon spectrum and thermal properties from given force constants (8 atoms): 2 s on 4 vCPUs (AMD EPYC).", "phonopy, phonon density of states from given force constants (8 atoms): 1 s on 4 vCPUs (AMD EPYC).", "phonopy, phonon dispersion from given force constants (8 atoms): 1 s on 4 vCPUs (AMD EPYC).", "Together these used 52 vCPU-hours."]}}